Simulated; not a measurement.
{"formula": "MgCdO2", "space_group": "R-3m", "property": "Raman spectrum", "method": {"name": "harmonic modes at Γ, from force constants, Born charges and Raman tensors by perturbation theory in r²SCAN, with Placzek's formula for a powder's areas at 532 nm and 300 K, off resonance", "program": "The DFT code, with our own scripts for the modes, their symmetries and their areas", "known_error": "In our tests on 40 insulators, half of 110 measured Raman lines were met within 1.4%, and nine in ten within 7%; the line of largest area was the one that is measured strongest in 8 of 10 crystals (whose spectra we took from memory), and no efficiency was set against a measured one."}, "notes": ["Strongest means of largest area. Widths aren't calculated, and a narrow line may stand taller.", "The remaining notes are on the crystal's structure and ground state.", "The gap of an oxide of Zn, Cd, In or tetravalent Sn in r²SCAN is often half the real one."], "caution": "Some of these results are doubtful; see the notes after them.", "values": {"lines_allowed_by_symmetry": 2, "strongest_line_cm-1": 517, "strongest_line_percent_of_area": 71, "strongest_line_efficiency_1e-9_per_cm_per_sr": 280, "total_efficiency_1e-9_per_cm_per_sr": 400, "lines": [{"frequency_cm-1": 286, "symmetry": "Eg", "area_percent_of_strongest": 41, "kinetic_energy_and_motion": "O 100%"}, {"frequency_cm-1": 517, "symmetry": "A1g", "area_percent_of_strongest": 100, "kinetic_energy_and_motion": "O 100%"}], "optical_modes_by_where_symmetry_allows_them": {"Raman": "A1g + Eg", "infrared": "2A2u + 2Eu"}, "mean_electronic_permittivity": 4.18}, "structure": {"cell": {"a": 3.139, "c": 15.717}, "sites": [["Mg", "3a", 0, 0, 0], ["Cd", "3b", 0, 0, 0.5], ["O", "6c", 0, 0, 0.2604]], "relaxed_in": "r²SCAN", "starting_structure": "a calculated one from the Open Quantum Materials Database"}, "ground_state": {"method": "r²SCAN", "program": "dft", "energy_above_hull_meV_per_atom": 59, "magnetic_order": "none"}, "notes_on_the_results": {"notes": ["In the vibration at 517 cm⁻¹, with the largest move of an atom taken as 0.1 Å, the first-order changes of length include +0.05 Å for Mg–O (2.14 Å long) and −0.06 Å for Cd–O (2.34 Å long).", "With a least direct gap of only 2.51 eV in r²SCAN, the Raman strengths are rough, and in our test a gap of 1.2 eV gave ZnO the wrong strongest line. They grow fast as a gap narrows, so any error in the gap shows in them, and a laser of 2.33 eV that is near the real gap, or above it, gives other strengths, by resonance.", "A separate calculation of its harmonic spectrum, by frozen waves, found no imaginary mode at its own wavevectors."]}, "run_times": {"this_property": ["r²SCAN DFPT Γ-point phonons, permittivity and Born charges with their ground state (4 atoms, 432 k-points, further k-points of its own for the field's response): 20 s on 4 vCPUs (Intel Xeon 6975P-C).", "r²SCAN DFPT Raman tensors and χ⁽²⁾ with their ground state (4 atoms, 8×8×8 k-mesh, further k-points of its own for the field's response): 27 s on 16 vCPUs (AMD EPYC).", "Together these used 8.5 vCPU-minutes."]}}